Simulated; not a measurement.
{"formula": "Sr6PS4", "space_group": "Cmcm", "property": "orbital make-up of the electronic states", "method": {"name": "r²SCAN+rVV10, with Löwdin's projections of the states", "program": "our DFT code", "known_error": "In our tests on 61 crystals, our DFT code and VASP agreed within 0.05 eV on a centre and 1 point on a share nine times in ten, but another choice of orbitals often changes a share by 10 to 60% of itself, and typically moves a centre by 0.1 eV, or by 0.3 for an early metal's d and 0.7 for a metal's p."}, "notes": ["Our DFT code projects the states on free atoms' orbitals, made orthogonal by Löwdin's method, and our own script averages over energy, so counts and shares are approximate.", "A shell's centre is the mean energy of the middle 80% of its filled states, over all its element's atoms, and its marks are the means around their 10% and 90% points. Its count includes its share of the bonds, so a formally empty shell has one too.", "Energies are from the Fermi level, and states are counted down to −17 eV. A shell may have gaps between its marks, so its centre is a mean and needn't be a level. Weight in a distant band can pull a mark far out, and the centre too.", "Densities of states are of both spins, and are converged to about 5%, except beside narrow peaks and in dips. Those at the Fermi level are averaged over about 0.1 eV, so beside a steep edge they take in its tail.", "The rest of the states lies in shells that aren't named, such as most elements' outer s, or in no orbital, as between the atoms. Most metals' empty p shells aren't projected on, so their neighbours' counts and shares take in part of that weight.", "The empty d shell of Sr is projected on for the shares, and not for the counts.", "The d shell of Sr is wide enough to take in part of the neighbours' states, so its weight at the Fermi level can be too high.", "The remaining notes are on the crystal's structure and ground state.", "r²SCAN+rVV10 can give a metal moments that are too large, or that the real one lacks, and can choose the wrong order."], "caution": "The crystal's structure or ground state is in some doubt; see the notes after the results.", "structure": {"cell": {"a": 4.266, "b": 13.935, "c": 21.452}, "sites": [["Sr", "4a", 0, 0, 0], ["Sr", "4c", 0, 0.1816, 0.25], ["Sr", "8f", 0, 0.2739, 0.5855], ["Sr", "8f", 0, 0.4527, 0.1682], ["P", "4c", 0, 0.8412, 0.25], ["S", "8f", 0, 0.092, 0.1238], ["S", "8f", 0, 0.362, 0.043]], "relaxed_in": "r²SCAN+rVV10", "starting_structure": "a calculated one from the Alexandria database"}, "values": {"filled_shells": {"P 3p": {"electrons_per_atom": 4.9, "centre_eV": -2.31, "lower_mark_eV": -2.8, "upper_mark_eV": -1.8}, "S 3p": {"electrons_per_atom": 5.4, "centre_eV": -4.16, "lower_mark_eV": -4.9, "upper_mark_eV": -3.6}}, "states_at_the_fermi_level_per_eV_per_atom": 0.026, "mean_states_per_eV_per_atom_in_ranges_from_the_fermi_level": {"−1.5 to 0 eV": 0.068, "−0.3 to 0 eV": 0.079, "0 to 0.3 eV": 0.12, "0 to 1.5 eV": 0.41}, "shares_at_the_fermi_level_percent": {"Sr 4d": 78, "P 3p": 6, "S 3p": 3, "the rest": 13}, "states_at_the_fermi_level_per_eV_per_atom_of_its_element": {"Sr 4d": 0.037, "P 3p": 0.017, "S 3p": 0.002}}, "ground_state": {"method": "r²SCAN+rVV10", "program": "our DFT code", "energy_above_hull_meV_per_atom": 52, "magnetic_order": "ferromagnetic", "kind_of_order_is_decided_in_this_method": false}, "notes_on_the_results": {"notes": ["Within 1.5 eV of the Fermi level the density of states, per eV and atom and averaged over about 0.1 eV, is highest (0.75) at +1.35 eV. Unaveraged, it is under 0.002, as in a gap or a very light band, from about −1.42 to −0.82 eV.", "The remaining notes are on the crystal's structure and ground state.", "The magnetic order is undecided, since a rougher run with opposed spins, which are slight within the atomic spheres, ended near or below parallel spins and wasn't followed up.", "The ground state's bands, in r²SCAN+rVV10, touch or overlap only slightly, and that functional can close a real gap."]}, "run_times": {"this_property": ["Our DFT code, r²SCAN+rVV10 single point with density of states, 2 runs (22 atoms, 243 k-points, 768-point k-mesh for the density of states, spin-polarised): 2.6 to 6.4 min each on 16 vCPUs.", "Of these, the runs added for the analysis of the shells (methods run: r²SCAN+rVV10) used 1.7 vCPU-hours.", "Of these, the runs added for the analysis of the Fermi level (methods run: r²SCAN+rVV10) used 42 vCPU-minutes.", "A calculation may also rest on runs that weren't added for it."]}}